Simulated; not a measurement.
{"formula": "C8H20BiCuI5N", "space_group": "P-1", "property": "relaxed structure and formation energy", "method": {"name": "r²SCAN+rVV10", "program": "our DFT code", "known_error": "On molecular and organic crystals with hydrogen in our tests, none with a Hubbard U, it put 14 formation energies 0.1 eV per atom below their measured enthalpies, and made volumes 5% too small, on average. Its competing phases and elements may have used any of our builds. Put on one zero, their energies agreed within 0.13 meV per atom in nine of ten, but about one magnetic run in fifty ended in another state."}, "notes": ["The values with spin–orbit coupling rest on a further run, with no atom moved. All the others leave it out. In our tests on six compounds, our DFT code and VASP differed by 0.01 eV per atom on average in the coupling's effect on the formation energy.", "The hull is built from a list of measured and predicted phases of these elements, in the same method. Most of those were relaxed by a learned potential and then loosely by DFT, which in a few left the potential's cell as it was.", "In our tests the cohesive energies of 22 transition metals missed by 0.4 eV per atom on average, and a compound carries its elements' errors in proportion.", "Without spin–orbit coupling, which lowers free atoms of Tl, Pb, Bi and Po, the cohesive energy is too high.", "The formation energy leaves out zero-point energy, which matters with so much hydrogen.", "An organic compound can lie far above the hull and still keep, since its bonds change only over high barriers.", "The groups are judged by their atoms' distances, and leave out bonds to metals.", "A label such as H1 counts that element's sites, in the structure's order.", "Our list of phases has no other structure of this formula, so none was compared.", "r²SCAN binds monovalent Cu in halides too weakly against divalent Cu and the metal, by 0.3 to 0.5 eV for each Cu atom in our tests against measurement. So it makes the real CuCl, CuBr and CuI unstable, and halides with less Cu too stable.", "r²SCAN+rVV10 puts Cu's and Ag's filled d levels too high, so such a compound's gap is typically 0.6 to 1.1 eV too narrow, and can close.", "With spin–orbit coupling a gap in r²SCAN+rVV10 is usually too narrow, so it needn't be nearer the real one than the gap without."], "caution": "Some of these results are doubtful; see the notes after them.", "structure": {"cell": {"a": 8.469, "b": 10.606, "c": 11.22, "alpha": 91.68, "beta": 100.03, "gamma": 98.59}, "sites": [["N", "2i", 0.2215, 0.0778, 0.31], ["H", "2i", 0.0066, 0.0477, 0.3801], ["H", "2i", 0.0636, 0.8026, 0.7766], ["H", "2i", 0.0334, 0.9614, 0.1913], ["H", "2i", 0.0592, 0.7324, 0.6322], ["H", "2i", 0.0534, 0.8729, 0.421], ["H", "2i", 0.102, 0.315, 0.292], ["H", "2i", 0.1016, 0.1112, 0.138], ["H", "2i", 0.1189, 0.8038, 0.2968], ["H", "2i", 0.1617, 0.1638, 0.4633], ["H", "2i", 0.1759, 0.9398, 0.02], ["H", "2i", 0.2177, 0.7876, 0.4446], ["H", "2i", 0.2884, 0.8833, 0.1483], ["H", "2i", 0.3179, 0.246, 0.2357], ["H", "2i", 0.328, 0.0148, 0.4754], ["H", "2i", 0.3538, 0.0352, 0.0957], ["H", "2i", 0.3671, 0.3125, 0.4561], ["H", "2i", 0.3869, 0.9486, 0.3462], ["H", "2i", 0.45, 0.1324, 0.2642], ["H", "2i", 0.4496, 0.6824, 0.5975], ["H", "2i", 0.4878, 0.1912, 0.4907], ["Bi", "2i", 0.3702, 0.3759, 0.8223], ["Cu", "2i", 0.1525, 0.55, 0.048], ["C", "2i", 0.0163, 0.2328, 0.3085], ["C", "2i", 0.0976, 0.1298, 0.3725], ["C", "2i", 0.1412, 0.0285, 0.1824], ["C", "2i", 0.1598, 0.8539, 0.3856], ["C", "2i", 0.2481, 0.9688, 0.1097], ["C", "2i", 0.2837, 0.972, 0.3838], ["C", "2i", 0.3639, 0.1811, 0.3021], ["C", "2i", 0.4448, 0.2532, 0.4204], ["I", "2i", 0.079, 0.3116, 0.9677], ["I", "2i", 0.1627, 0.4426, 0.6075], ["I", "2i", 0.3176, 0.0962, 0.7496], ["I", "2i", 0.3164, 0.5622, 0.2717], ["I", "2i", 0.3734, 0.6652, 0.9249]], "relaxed_in": "r²SCAN+rVV10", "before_relaxation": {"source": "a measured one from the Crystallography Open Database", "space_group": "P-1", "cell": {"a": 8.518, "b": 10.871, "c": 11.425, "alpha": 93.64, "beta": 99.26, "gamma": 98.11}, "sites": [["N", "2i", 0.2217, 0.0857, 0.2996], ["H", "2i", 0.0084, 0.065, 0.365], ["H", "2i", 0.0394, 0.7956, 0.7753], ["H", "2i", 0.0514, 0.9702, 0.1801], ["H", "2i", 0.0661, 0.7425, 0.6504], ["H", "2i", 0.0796, 0.897, 0.4116], ["H", "2i", 0.0921, 0.3057, 0.302], ["H", "2i", 0.0987, 0.1001, 0.1333], ["H", "2i", 0.1273, 0.8351, 0.2974], ["H", "2i", 0.1395, 0.1659, 0.442], ["H", "2i", 0.1886, 0.9464, 0.0217], ["H", "2i", 0.2188, 0.816, 0.4239], ["H", "2i", 0.2905, 0.9086, 0.137], ["H", "2i", 0.3142, 0.2496, 0.2421], ["H", "2i", 0.3254, 0.0207, 0.4522], ["H", "2i", 0.3379, 0.0388, 0.0902], ["H", "2i", 0.3646, 0.291, 0.4497], ["H", "2i", 0.3731, 0.9589, 0.3384], ["H", "2i", 0.4356, 0.1536, 0.2523], ["H", "2i", 0.4748, 0.6817, 0.601], ["H", "2i", 0.4862, 0.195, 0.4599], ["Bi", "2i", 0.3638, 0.3793, 0.8171], ["Cu", "2i", 0.1752, 0.5568, 0.0562], ["C", "2i", 0.0126, 0.2344, 0.3043], ["C", "2i", 0.0912, 0.1348, 0.3609], ["C", "2i", 0.1417, 0.0336, 0.1744], ["C", "2i", 0.1674, 0.8737, 0.3765], ["C", "2i", 0.2497, 0.9766, 0.0988], ["C", "2i", 0.2836, 0.9847, 0.3714], ["C", "2i", 0.3568, 0.1885, 0.2915], ["C", "2i", 0.4409, 0.2542, 0.411], ["I", "2i", 0.0759, 0.3222, 0.9659], ["I", "2i", 0.1581, 0.4416, 0.6122], ["I", "2i", 0.3162, 0.1085, 0.7406], ["I", "2i", 0.3285, 0.5664, 0.277], ["I", "2i", 0.3869, 0.6638, 0.931]]}}, "values": {"formation_energy_eV_per_atom": -0.239, "energy_above_hull_meV_per_atom": 55, "cohesive_energy_eV_per_atom": 3.77, "band_gap_eV": 2.12, "gap_is_direct": false, "least_direct_gap_eV": 2.16, "density_g_per_cm3": 3.52, "volume_Å3_per_atom": 13.61, "magnetic_order": "none", "formation_energy_with_spin_orbit_eV_per_atom": -0.229, "band_gap_with_spin_orbit_eV": 1.31, "least_direct_gap_with_spin_orbit_eV": 1.36, "covalent_groups_of_non_metals_per_formula_unit": {"C8H20N": 1}, "dimensions_of_bonding": 1, "is_polar": false, "nearest_neighbours_Å": {"H–C": 1.09, "N–C": 1.52, "Cu–I": 2.61, "Bi–I": 2.9, "H–I": 2.98}, "neighbours": {"N": "4 C at 1.52 Å", "H1, H2, H3, H4, H5, H6, H7, H8, H9, H10, H11, H12, H13, H14, H15, H16, H17, H18, H19 and H20": "1 C at 1.09 Å", "Bi": "6 I at 2.90 to 3.34 Å [BiI₆ octahedron, uneven bonds, angles 82 to 96°]", "Cu": "4 I (2 at 2.61, 1 at 2.64 and 1 at 2.69 Å) and 1 Cu at 2.67 Å [CuI₄ tetrahedron, angles 103 to 118°]", "C1, C4, C5 and C8": "3 H at 1.09 Å and 1 C at 1.51 Å", "C2, C3, C6 and C7": "2 H at 1.09 Å (108 to 109° apart), 1 C at 1.51 Å and 1 N at 1.52 Å (C–C–N 115 to 116°)", "I1": "2 Cu at 2.61 Å (62° apart) and 1 Bi at 3.19 Å", "I2": "1 Bi at 2.90 Å", "I3": "2 H at 2.98 and 3.04 Å (bonded to other atoms) and 1 Bi at 3.00 Å", "I4": "1 Cu at 2.64 Å and 1 Bi at 3.01 Å (Cu–I–Bi 90°)", "I5": "1 Cu at 2.69 Å and 2 Bi at 3.24 and 3.34 Å"}, "shortest_distances_of_other_pairs_Å": {"Bi–Cu": 3.95}, "lowest_mixture_of_other_formulas": [{"formula": "CH4", "space_group": "I-43m", "share_of_atoms": 0.556, "formation_energy_eV_per_atom": -0.258, "structure_is_from": "the Materials Project"}, {"formula": "NH4I", "space_group": "P4/nmm", "share_of_atoms": 0.167, "formation_energy_eV_per_atom": -0.499, "structure_is_from": "the Materials Project"}, {"formula": "BiI3", "space_group": "R-3", "share_of_atoms": 0.111, "formation_energy_eV_per_atom": -0.513, "structure_is_from": "the Materials Project"}, {"formula": "C", "share_of_atoms": 0.111}, {"formula": "Cu4I5", "space_group": "I-4", "share_of_atoms": 0.05, "formation_energy_eV_per_atom": -0.215, "structure_is_from": "OQMD"}, {"formula": "Cu", "share_of_atoms": 0.006}], "energy_above_that_mixture_meV_per_atom": 55}, "measured": ["Measured at 295 K: a = 8.518 Å, b = 10.871 Å, c = 11.425 Å, α = 93.64°, β = 99.26° and γ = 98.11° (Chai et al., Inorganic chemistry, 2007; COD 4339558). The relaxed volume is 4.9% smaller. In the measured cell, the relaxed fractional coordinates put every atom but H within 0.25 Å of its measured place, and every H within 0.41 Å. A measured place of H is often rough, above all where it was found with X-rays, which hardly see H and put it too near the atom that it is bonded to. One Cu atom's nearest Cu in the measured crystal lies at 3.10 Å, and in the relaxed one those two lie 2.67 Å apart. Either the calculation or the measurement may be at fault, since published coordinates are often much less sure than the cell."], "notes_on_the_results": {"notes": ["DFT reaches this structure both by itself and after a learned potential has taken the relaxation's first steps. No distortion of lower symmetry was looked for, except any that an order of spins or orbitals brings, so the crystal may be unstable against one.", "Through its 6 I, Bi shares edges with 1 Bi and 2 Cu, and a corner with 1 Cu. Through its 4 I, Cu shares edges with 2 Bi and 1 Cu, and a corner with 1 Bi. That count leaves out N and C.", "The strongest bonds, judged by their lengths, form chains and separate C₈H₂₀N groups, and the shortest contact between those is H–H at 2.41 Å. That joins two of one kind of part, and not parts of different kinds. Between atoms other than H it is I–I at 3.71 Å.", "The formation energy is relative to N₂ molecules, H₂ molecules, rhombohedral Bi, fcc Cu, graphite and solid I₂.", "No moments survive from a start with parallel spins.", "The band gap is indirect, from the zone-boundary point k = (0, 0.5, 0) to the zone-boundary point k = (0, 0, 0.5). The least direct gap lies at a point near k = (0.04, −0.36, 0.19). Here k is in the reciprocal axes of the conventional cell.", "Its band edges weren't searched for again with spin–orbit coupling, so its gap with that may be too wide."]}, "run_times": {"relaxation_and_ground_state": ["The learned potential PET-MAD, first guess at the structure, which DFT may not use (72 atoms): 53 s on 4 vCPUs (AMD EPYC).", "Our DFT code, r²SCAN+rVV10 single point, 3 runs (72 atoms): from 12 s (8 k-points) to 25 s (12 k-points, spin-polarised) on 16 vCPUs, summing to 56 s.", "Our DFT code, r²SCAN+rVV10 relaxation, 4 runs (72 atoms): from 14 s (12 k-points, 2 steps) to 43 s (12 k-points, 10 steps) on 16 vCPUs (AMD EPYC), summing to 1.9 min.", "Our DFT code, r²SCAN+rVV10 single point with band energies, 3 runs (72 atoms, 12 k-points): from 27 s (bands at 30 k-points) to 52 s (bands at 78 k-points) on 16 vCPUs, summing to 2.0 min.", "Our DFT code, r²SCAN+rVV10+SOC single point with band energies (72 atoms, 8 k-points, bands at 14 k-points): 44 s on 16 vCPUs (AMD EPYC).", "Together these used 92 vCPU-minutes."]}}